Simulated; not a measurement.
{"property": "binding of a point defect to a dislocation", "host": "Ge", "host_structure": "diamond-cubic", "dislocation": "30° Shockley partial", "burgers_vector": "1/6⟨112⟩, 2.32 Å long", "line": "⟨110⟩", "glide_plane": "{111}", "form": "glide set, with its core atoms paired along the line", "defect": "interstitial C", "series": ["Interstitials at the 30° Shockley partial in Ge, by defect", "Interstitial C at the dislocations of Ge, by dislocation", "Interstitial C at the 30° Shockley partial in diamond-cubic elements, by host"], "definition": "The defect's energy in the perfect crystal less that at its best place found at the core, each over the same cell without it, so that a positive value means attraction. The defect is defined by the atoms added and removed, and may take any shape. The main value has the Fermi level at the middle of each method's own gap, and on each side the charge that HSE06 makes stable there, among those found. The cores' own bands keep their filling.", "cell": "A periodic cell of 576 atoms, 16.1 Å long along the line, has two straight dislocations of opposite sign, joined by a ribbon of intrinsic stacking fault. Each lies 19 Å from the nearest other, and the cell was strained to cancel its mean stress, except along the line. One dislocation takes the defect.", "method": "Plane-wave PAW DFT in our DFT code, at 0 K, with no vibrations or spin–orbit coupling. Every run has a cutoff of 330 eV (the middle of its fade, and below the program's default for many elements), with our DFT code's larger frozen core for Ge, and Gaussian smearing of 0.01 eV. r²SCAN relaxed the structures, at its own lattice. The values in HSE06 and a dielectric-dependent r²SCAN hybrid (5.6% exact exchange, which is 1/ε∞ in r²SCAN) are single points on those. Each supercell's energy follows our DFT code's search for lower electronic states, magnetic ones included. The reference is a perfect supercell of 576 atoms with the same length along the line. Forces are under 0.02 eV/Å, at the k-point (¼, ¼, ¼). Charged cells have Kumagai and Oba's correction, with r²SCAN's static permittivity (a mean of 17.7), and the two cells are aligned by the potential at the atoms farthest from the cores. A charge counts only where our own test finds its carriers bound to the defect, and not spread through the cell or along a core. A carrier that only a hybrid's own relaxation would trap is missed.", "search": "At the core the learned potential PET-MAD made 96 relaxations, from unlike hollows and other places and from random leaps. At each charge of the main search another learned potential relaxed 76 starts. In 176 more in all, the interstitial had changed places with a near atom. DFT relaxed 22 structures: the lowest of those, and at other charges its own lowest. The perfect crystal was searched likewise, with 4 in DFT.", "known_errors": "This kind of calculation missed its small check against measurements. In Si, r²SCAN binds neutral O 44% and neutral B 90% more strongly than measured, and neutral Au 53% more weakly, though measurements average over sites. A weaker check of sites, mostly against images of nitride alloys, passed with 9 of 10: in eight cases in GaN, AlN and diamond (four from one experiment) r²SCAN puts the solute on the observed side of the core, as its size alone would, and in GaN it picks the dislocation that gathers more Al, but not the one that gathers more Mg. Binding energies in other hosts, and the charge levels, are unchecked. In 15 repeats, a cell with 1.8 times the atoms changed r²SCAN's binding by 0.025 eV (3%) on average, and by up to 0.08 eV (20%) for a charged dopant in GaAs. In 5, a longer line changed it by 0.016 eV (1%) on average. In 29 random cases, two searches from different seeds, one twice as wide and neither with exchanges of atoms, gave main values within 0.05 eV in 25. For a vacancy and an interstitial in SiC they differed by 0.6 and 0.7 eV (19 and 66%). In 6 cases the energy at some charge differed by over 0.1 eV, so the other charges and the levels are less sure. On 67 bindings in 14 semiconductors, r²SCAN in VASP differed by 0.024 eV (2%) on average, and at most by 0.18 eV (43%), for Cu in InP. That leaves out five in which VASP ended in another spin state, and those in which it gave no value. In 58 tests of r²SCAN, PBEsol and RPBE on small cells, these settings gave forces within 0.5% of those at 600 eV with the default cores.", "doubts": ["Some of these results are doubtful; see the notes after them."], "charge": {"at_the_core": -1, "in_the_perfect_crystal": 0}, "binding_energy_eV": {"r²SCAN": 1.83, "HSE06": 1.8, "dielectric-dependent r²SCAN hybrid": 1.86}, "agreement": "All find attraction. They span 0.06 eV, or 3% of their mean size.", "by_charge": {"+2": {"r²SCAN at the core": "leaves holes in a band", "r²SCAN in the perfect crystal": "not calculated"}, "+1": {"r²SCAN at the core": "3 Ge at 1.86–1.96 Å, 1.0 μB, but not stable while the clean core is neutral, so the core itself may hold these carriers", "r²SCAN in the perfect crystal": "3 Ge at 1.86–1.95 Å, 1.0 μB"}, "0": {"r²SCAN at the core": "3 Ge at 1.94–1.95 Å, 0.0 μB", "r²SCAN in the perfect crystal": "3 Ge at 1.83–1.92 Å, 0.0 μB", "binding_eV": {"r²SCAN": 1.73, "HSE06": 1.65}}, "−1": {"r²SCAN at the core": "3 Ge at 1.93–1.95 Å, 1.0 μB", "r²SCAN in the perfect crystal": "3 Ge at 1.86–1.89 Å, 1.0 μB, and metastable, as freeing carriers to a band gains 0.11 eV"}, "−2": {"r²SCAN at the core": "3 Ge at 1.90–1.91 Å, 0.0 μB, but not stable while the clean core is neutral, so the core itself may hold these carriers", "r²SCAN in the perfect crystal": "not calculated"}}, "charge_levels": {"about": "Transitions between the charges that count, in eV above the perfect crystal's valence edge, so with no shallow, hydrogen-like ones. HSE06 has only the charges that r²SCAN makes stable, or nearly so, in or near its gap, at the core or in the crystal. The core's are given only within the window in which the clean core stays neutral, as judged by the clean array's bands and by opening a bond to trap two carriers.", "r²SCAN": {"crystal's_gap": 0.34, "in_the_perfect_crystal": {"+1/0": 0.17}, "window": [0.09, 0.23], "at_the_core": "none found", "binding_eV_with_the_Fermi_level_at_the_window's_ends": [1.67, 1.89]}, "HSE06": {"crystal's_gap": 0.77, "in_the_perfect_crystal": {"+1/0": 0.32, "0/−1": 0.7}, "window": [0.11, 0.61], "at_the_core": {"0/−1": 0.23}, "binding_eV_with_the_Fermi_level_at_the_window's_ends": [1.43, 2.03]}}, "by_place": {"about": "r²SCAN's binding at each unlike place that it relaxed, with the charge 0 there and in the perfect crystal. It leaves out 1 where the defect didn't hold that charge or the other dislocation changed, which may be lower.", "columns": ["x from the core's middle (Å)", "y", "the clean site's volume (% over the crystal's)", "nearest atoms", "binding (eV)"], "rows": [[1.8, 0.6, 3.3, "3 Ge at 1.94–1.95 Å", 1.73], [1.8, 0.4, 2.6, "3 Ge at 1.81–1.92 Å", 1.63], [2.2, -0.6, 3.3, "3 Ge at 1.82–1.92 Å", 1.4], [2.2, -2.0, 3.0, "3 Ge at 1.83–1.92 Å", 1.33], [0.5, 0.4, 3.0, "3 Ge at 1.84–1.95 Å", 1.28]]}, "structures_in_r²SCAN": {"about": "Of the main states. Atoms are given in Å from the guest, with z along the line, and at the core y normal to {111}. The crystal's nearest neighbours are 2.46 Å apart. An interstitial's clean site is the six nearest atoms of the clean cell. A Löwdin charge depends on its basis, and suits only a comparison of the two places.", "clean_core": {"period_ang": 8.03, "in_8.03_ang_of_line": {"rings_of_3_4_5_or_7_atoms": {"5": 3}, "atoms_without_their_four_usual_neighbours": {}}, "shortest_and_longest_bonds_ang": {"Ge–Ge": [2.41, 2.57]}, "least_and_greatest_bond_angle_deg": [90, 126]}, "at_the_core": {"ang_from_the_core's_middle": 1.9, "side": "the extra half-plane's (compressed)", "clean_site's_Voronoi_volume_percent_over_the_crystal's": 3.3, "electron's_potential_energy_at_the_clean_site_over_the_far_atoms'_eV": 0.01, "nearest_atoms": "3 Ge at 1.93–1.95 Å", "host_atoms_that_moved_over_0.3_bonds": 5, "Lowdin_charge_e": -0.61, "moment_added_to_the_cell_muB": 1.0, "guest's_Hirshfeld_moment_muB": 0.5, "charge_correction_eV": 0.04, "atoms": ["C 0.00 0.00 0.00", "Ge -0.05 -0.61 1.83", "Ge 1.74 0.48 -0.71", "Ge -1.43 0.29 -1.29", "Ge 1.75 2.80 0.08", "Ge -0.04 -3.07 1.42", "Ge -0.45 -0.64 -3.32", "Ge -1.67 2.73 -1.62", "Ge -1.89 0.38 3.09", "Ge 1.71 0.43 -3.23", "Ge 3.83 -0.66 -0.21", "Ge 1.57 0.19 3.59", "Ge -3.73 -0.63 -1.19", "Ge 1.10 -3.75 -0.68", "Ge -1.77 2.73 2.39", "Ge 0.54 3.51 2.13", "Ge 0.56 3.68 -1.83", "Ge -0.12 -3.05 -2.83"]}, "in_the_perfect_crystal": {"nearest_atoms": "3 Ge at 1.83–1.92 Å", "host_atoms_that_moved_over_0.3_bonds": 0, "Lowdin_charge_e": -0.85, "moment_added_to_the_cell_muB": 0.0, "relaxation_volume_from_the_cell's_pressure_ang3": 12.7, "atoms": ["C 0.00 0.00 0.00", "Ge -1.48 1.04 0.27", "Ge 1.51 1.14 0.32", "Ge -0.57 -1.80 0.32", "Ge 0.32 -2.73 -1.74", "Ge 2.68 0.61 -1.74", "Ge -2.33 1.65 -1.87", "Ge 0.32 -2.70 2.40", "Ge 2.65 0.60 2.40", "Ge 2.61 -1.85 -1.71", "Ge -2.25 1.59 2.49", "Ge -0.92 0.65 -3.64", "Ge 1.31 3.70 0.33", "Ge -3.06 -2.47 0.33", "Ge 2.62 -1.85 2.38", "Ge 1.41 1.46 -3.66", "Ge -0.91 -1.82 -3.66"]}}, "notes_on_the_results": {"doubts": ["Atoms over two bonds from the defect moved by up to 1.7 Å, so the core has shifted or been rebuilt, and the value holds for one defect in each 16 Å of line.", "Our DFT code warned of gap_may_close in HSE06 and the dielectric-dependent r²SCAN hybrid."]}, "run_times": ["r²SCAN relaxation of the host alone in the dipole's cell, with a search for lower electronic states, in our DFT code (576 atoms): 397 s on 32 vCPUs (AMD EPYC).", "a search of a defect's sites and shapes, with the learned potential PET-MAD, 2 runs (576 atoms): 329 to 515 s each on 16 vCPUs (AMD EPYC).", "r²SCAN relaxation of the defect in the dipole's cell, with a search for lower electronic states, in our DFT code, 22 runs (577 atoms): 34 to 134 s each on one H100.", "relaxations with a learned potential, and not DFT, 16 runs (577 atoms): 6 to 24 s each on one shared H100.", "r²SCAN relaxation of the host after the guest has left, in the dipole's cell, with a search for lower electronic states, in our DFT code, 7 runs (576 atoms): 29 to 48 s each on one H100.", "HSE06 single point of the defect in the dipole's cell, with a search for lower electronic states, in our DFT code, 4 runs (577 atoms): 56 to 57 s each on one H100.", "HSE06 single point of the host alone in the dipole's cell, with a search for lower electronic states, in our DFT code (576 atoms): 48 s on one H200.", "r²SCAN relaxation of carriers that the clean core traps, in the dipole's cell, with a search for lower electronic states, in our DFT code, 2 runs (576 atoms): 408 to 462 s each on 32 vCPUs (AMD EPYC).", "dielectric-dependent r²SCAN hybrid single point of the defect in the dipole's cell, with a search for lower electronic states, in our DFT code (577 atoms): 65 s on one H100.", "dielectric-dependent r²SCAN hybrid single point of the host alone in the dipole's cell, with a search for lower electronic states, in our DFT code (576 atoms): 66 s on one H200.", "r²SCAN relaxation of the host alone in the perfect supercell, with a search for lower electronic states, in our DFT code (576 atoms): 359 s on 32 vCPUs (AMD EPYC).", "r²SCAN relaxation of the defect in the perfect supercell, with a search for lower electronic states, in our DFT code, 4 runs (577 atoms): 35 to 69 s each on one H100.", "HSE06 single point of the defect in the perfect supercell, with a search for lower electronic states, in our DFT code, 3 runs (577 atoms): 53 to 55 s each on one H100.", "HSE06 single point of the host alone in the perfect supercell, with a search for lower electronic states, in our DFT code (576 atoms): 46 s on one H200.", "dielectric-dependent r²SCAN hybrid single point of the defect in the perfect supercell, with a search for lower electronic states, in our DFT code (577 atoms): 65 s on one H100.", "dielectric-dependent r²SCAN hybrid single point of the host alone in the perfect supercell, with a search for lower electronic states, in our DFT code (576 atoms): 62 s on one H200."]}